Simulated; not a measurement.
{"formula": "SrNb2O4", "space_group": "Pbcm", "property": "effective masses", "method": {"name": "r²SCAN without spin–orbit coupling or phonons, as the bare bands' conductivity masses, averaged over each edge's carriers at 300 K", "program": "The DFT code and BoltzTraP2 26.3.1", "known_error": "In our tests against HSE06 with spin–orbit coupling, r²SCAN's mean masses were 8% off for the electrons of 12 semiconductors and 13% off for the holes of nine, which were mostly too light."}, "notes": ["A carrier's mass is the harmonic mean over directions.", "The distance to the next band is the least at one k-point, among the states within 0.1 eV of the edge.", "Coordinates of k are in the reciprocal axes of the conventional cell.", "The remaining notes are on the crystal's structure and ground state.", "The gap in r²SCAN is typically 20 to 30% too narrow, by our tests."], "values": {"electron_mass_mₑ": 0.98, "electron_masses_by_direction_mₑ": {"along b": 0.87, "along c": 0.9, "along a": 1.3}, "electron_density_of_states_mass_mₑ": 2.6, "effective_density_of_conduction_states_at_300_K_per_cm3": 1e+20, "conduction_bottom_at": "near k = (0, 0, 0.29)", "distance_to_the_next_conduction_band_eV": 0.27, "hole_mass_mₑ": 0.69, "hole_masses_by_direction_mₑ": {"along a": 0.62, "along c": 0.66, "along b": 0.82}, "hole_density_of_states_mass_mₑ": 0.67, "effective_density_of_valence_states_at_300_K_per_cm3": 1.4e+19, "valence_top_at": "Γ", "distance_to_the_next_valence_band_eV": 0.35}, "structure": {"cell": {"a": 5.092, "b": 12.537, "c": 5.879}, "sites": [["Sr", "4d", 0.1987, 0.0036, 0.25], ["Nb", "4c", 0.3454, 0.25, 0], ["Nb", "4d", 0.1572, 0.7472, 0.25], ["O", "4d", 0.4876, 0.6461, 0.25], ["O", "4d", 0.4886, 0.8507, 0.25], ["O", "8e", 0.0093, 0.1445, 0.5044]], "relaxed_in": "r²SCAN", "starting_structure": "a calculated one from the Materials Project"}, "ground_state": {"method": "r²SCAN", "program": "dft", "energy_above_hull_meV_per_atom": 0, "magnetic_order": "none"}, "run_times": {"this_property": ["r²SCAN single point with band energies, 6 runs (28 atoms, 24 k-points): from 12 s (bands at 36 k-points) to 48 s (bands at 320 k-points) on 16 vCPUs (AMD EPYC), summing to 3.1 min.", "r²SCAN single point with band energies (28 atoms, 24 k-points, bands at 1 k-point): 19 s on 4 vCPUs (AMD EPYC).", "BoltzTraP2, band interpolation and Boltzmann transport (28 atoms, 6 bands, 575 irreducible k-points): 19 s on 4 vCPUs (AMD EPYC).", "Together these used 52 vCPU-minutes."]}}